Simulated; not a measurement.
{"formula": "CaCuP2O7", "space_group": "P2_1/c", "property": "relaxed structure and ground state", "method": {"name": "r²SCANh", "program": "dft", "in_general": "The crystal is relaxed with density functional theory in a plane-wave PAW code, using r²SCANh, a hybrid of r²SCAN with a tenth of exact exchange, with spin. DFT starts from a learned potential's guess (PET-MAD or PET-OMat) where that lies near the starting structure, and from the starting structure too where the guess goes far. A few collinear magnetic orders are tried wherever a moment survives, and the relaxation keeps the starting symmetry unless such an order lowers it. All this is at 0 K, for perfectly ordered crystals, without zero-point energy, spin–orbit coupling, a Hubbard U or long-range dispersion forces. Here r²SCAN relaxes each crystal first and searches its magnetic orders. r²SCANh then relaxes it again on a coarser k-mesh, and its energy is corrected to the usual mesh by the change that r²SCAN shows between the two. That leaves an error of about 2 meV per atom in an insulator, and up to 20 in a metal. Where both functionals give a crystal no moments and a gap of over 0.15 eV, and r²SCAN shows that the coarser mesh displaces its structure, that is corrected in the same way."}, "values": {"volume_Å3_per_atom": 11.72, "density_g_per_cm3": 3.58, "formation_energy_eV_per_atom": -2.466, "band_gap_eV": 3.23, "least_direct_gap_eV": 3.23, "magnetic_order": "antiferromagnetic", "net_spin_moment_μB_per_formula_unit": 0.0, "largest_atomic_spin_moment_μB": 0.77}, "structure": {"cell": {"a": 5.218, "b": 8.028, "c": 13.242, "beta": 111.63}, "sites": [["Ca", "4e", 0.0129, 0.1787, 0.2245], ["Cu", "4e", 0.3153, 0.6401, 0.6109], ["P", "4e", 0.327, 0.2014, 0.0153], ["P", "4e", 0.4121, 0.0277, 0.6647], ["O", "4e", 0.1154, 0.1862, 0.9026], ["O", "4e", 0.1801, 0.0438, 0.7062], ["O", "4e", 0.2519, 0.1019, 0.0994], ["O", "4e", 0.3127, 0.1065, 0.5465], ["O", "4e", 0.329, 0.622, 0.7653], ["O", "4e", 0.3744, 0.6652, 0.472], ["O", "4e", 0.4966, 0.6496, 0.1545]], "relaxed_in": "r²SCANh", "starting_structure": "a measured one from the Crystallography Open Database", "before_relaxation": {"space_group": "P2_1/c", "cell": {"a": 5.21, "b": 8.057, "c": 13.285, "beta": 111.73}, "sites": [["Ca", "4e", 0.0114, 0.1772, 0.2236], ["Cu", "4e", 0.3122, 0.6406, 0.6102], ["P", "4e", 0.3276, 0.202, 0.016], ["P", "4e", 0.4125, 0.028, 0.6648], ["O", "4e", 0.1157, 0.1867, 0.9033], ["O", "4e", 0.1818, 0.045, 0.7071], ["O", "4e", 0.2519, 0.1021, 0.0995], ["O", "4e", 0.3106, 0.1067, 0.5465], ["O", "4e", 0.3269, 0.6207, 0.7653], ["O", "4e", 0.3735, 0.6662, 0.4715], ["O", "4e", 0.4934, 0.6492, 0.1542]]}}, "measured": ["Measured at an unlisted temperature: a = 5.210 Å, b = 8.057 Å, c = 13.285 Å and β = 111.73° (Riou and Goreaud, Acta Crystallographica C, 1990; COD 1001428). The relaxed volume is 0.5% smaller. In the measured cell, the relaxed fractional coordinates put every atom within 0.02 Å of its measured place."], "notes_on_the_results": {"notes": ["Relaxed CaCuP₂O₇: space group P2_1/c, 44 atoms in the primitive cell, 11.72 Å³ per atom, 3.58 g/cm³", "Neighbours: Ca has 8 O at 2.39 to 2.86 Å [1 more O at 3.32 Å]. Cu has 5 O at 1.92 to 2.22 Å [distorted CuO₅ square pyramid]. P1 and P2 have 4 O at 1.50 to 1.61 Å. O1 and O6 have 1 P at 1.50 to 1.53 Å, 1 Cu at 1.98 to 2.22 Å and 1 Ca at 2.47 to 2.64 Å. O2 has 1 P at 1.51 Å and 2 Ca at 2.39 and 2.44 Å. O3 and O7 have 1 P at 1.51 to 1.53 Å, 1 Cu at 1.92 to 1.97 Å (P–O–Cu 119 to 137°) and 1 Ca at 2.48 to 2.49 Å. O4 has 2 P at 1.59 and 1.61 Å (127° apart). O5 has 1 P at 1.53 Å, 1 Cu at 2.02 Å (P–O–Cu 110°) and 2 Ca at 2.44 and 2.86 Å. The shortest Ca–Cu distance is 3.54 Å.", "Formation energy: −2.466 eV per atom, from fcc Ca (space group Fm-3m), fcc Cu (space group Fm-3m), black P (space group Cmce; measured enthalpies usually start from red P or else from white P, which lies higher) and O₂ molecules.", "Magnetism: undecided, since r²SCANh can't rank its best parallel and opposed orders. The results here are for the one that is antiferromagnetic, with no net moment. Spins are parallel out to 5.22 Å, and opposed in all of the Cu–Cu pairs at 5.31 Å and in none at 6.76 Å. The spins form (001) layers 2.7 to 3.4 Å apart, two up and two down. The moments within atomic spheres, whose radii are about 0.4 of each atom's shortest bond and so grow with it, are Cu ±0.77, O3 ±0.05, O5 ±0.04, O6 ±0.05, O7 ±0.04 μB. r²SCAN searched the magnetic orders from six collinear starts, and its best with opposed spins was then relaxed in r²SCANh, as were parallel spins. In r²SCANh it lies 0.4 meV per Cu below them, which is too little to rank them. The order that can't be ranked against this one has a net moment. In r²SCAN itself, the best order with opposed spins lies 0.8 meV per Cu below parallel spins.", "r²SCAN had relaxed the crystal to 11.77 Å³ per atom.", "Band gap (r²SCANh): 3.23 eV, direct, at the zone-boundary point k = (0.5, 0.5, −0.5). The conduction bands are as low at the zone-boundary point k = (0.5, 0, −0.5), to within 0.01 eV. On this structure r²SCAN's gap is 1.56 eV, and direct. Here k is in the reciprocal axes of the conventional cell."]}, "run_times": {"this_calculation": ["The learned potential PET-MAD, first guess at the structure, which DFT may not use (44 atoms): 16 s on 4 vCPUs (Intel Xeon).", "r²SCAN single point, 13 runs (44 atoms, spin-polarised): from 6 s (12 k-points, light settings) to 89 s (72 k-points) on 16 vCPUs, summing to 5.9 min.", "r²SCAN single point (44 atoms, 12 k-points, light settings): 18 s on 4 vCPUs (Intel Xeon).", "r²SCAN relaxation (44 atoms, 24 k-points, spin-polarised, 8 steps): 23 s on 16 vCPUs (AMD EPYC).", "r²SCANh single point, 2 runs (44 atoms, 18 k-points, spin-polarised): 49 to 85 s each on 32 vCPUs (AMD EPYC).", "PBEsol+U single point, 4 runs (44 atoms, 6 k-points, spin-polarised): 21 to 33 s each on 4 vCPUs (Intel Xeon), summing to 1.8 min.", "PBEsol+U search for the lowest filling of the orbitals, 2 runs (44 atoms, 6 k-points, spin-polarised, light settings): 47 s to 6.6 min each on 4 vCPUs (Intel Xeon).", "r²SCANh single point, 2 runs (44 atoms, 18 k-points, spin-polarised): 3.1 to 6.4 min each on 32 vCPUs (AMD EPYC).", "r²SCANh relaxation, 2 runs (44 atoms, 18 k-points, spin-polarised): 2.2 min (6 steps) and 2.2 min (5 steps) on 32 vCPUs (AMD EPYC).", "r²SCAN single point with band energies, 2 runs (44 atoms, 72 k-points, spin-polarised): 68 s (bands at 79 k-points) and 69 s (bands at 67 k-points) on 16 vCPUs (AMD EPYC).", "r²SCANh single point with band energies (44 atoms, 16 k-points, bands at 1 k-point, spin-polarised): 1.8 min on 32 vCPUs (AMD EPYC).", "Together these used 13 vCPU-hours."]}}